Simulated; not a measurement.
{"formula": "K3EuSb2O6", "space_group": "P-3m1", "property": "refractive index and optical absorption", "method": {"name": "r²SCAN by independent particles, moved to HSE06's gap, without excitons, local fields, phonons or spin–orbit coupling", "program": "dft", "known_error": "We have no test on magnets, and in our tests on 54 other crystals with direct gaps over 1.2 eV, it missed the refractive index measured below the gap by 3% on average."}, "notes": ["Spin–orbit coupling, which is left out, splits a partly filled f shell, and may change the gap and this spectrum markedly.", "The onsets share the error of HSE06's gap. We have no test on trivalent europium, whose empty 4f level may set the gap, and in our tests on three chalcogenides of divalent europium, whose gaps start from 4f levels, HSE06 was 1 to 1.5 eV narrower than the measured gap.", "The remaining notes are on the crystal's structure and ground state.", "r²SCAN puts Eu's filled 4f levels too high, which narrows the gap of a compound of divalent Eu or closes it, and its volume can be 5% too small. It also binds trivalent Eu too weakly, by about 0.6 eV for each Eu atom beyond its usual error, in our test against measurement.", "Beside the open 4f shell of trivalent Ce, Eu or Yb, the gap in r²SCAN usually opens at the 4f levels, and was 4 to 8 times too narrow in our tests on five oxides.", "r²SCAN can choose the wrong magnetic order, or give one to a crystal that really has none."], "caution": "The crystal's structure or ground state is in some doubt; see the notes after the results.", "values": {"refractive_index_at_long_wavelengths": 1.81, "electronic_permittivity": 3.29, "refractive_index_at_589_nm": 1.88, "refractive_index_at_589_nm_by_polarisation": {"across c": 1.91, "along c": 1.8}, "birefringence_at_long_wavelengths": 0.082, "birefringence_at_589_nm": 0.111, "abbe_number": 12, "onset_of_direct_absorption_at_1_per_μm_eV": 3.01, "onset_above_band_gap_eV": 0.29, "onset_of_direct_absorption_at_10_per_μm_eV": 3.07, "direct_absorption_at_589_nm_per_μm": 0, "efficiency_of_an_ideal_solar_cell_0.5_μm_thick_by_direct_absorption_percent": 3.5}, "structure": {"cell": {"a": 6.125, "c": 7.106}, "sites": [["K", "1a", 0, 0, 0], ["K", "2d", "1/3", "2/3", 0.3566], ["Eu", "1b", 0, 0, 0.5], ["Sb", "2d", "1/3", "2/3", 0.8267], ["O", "6i", 0.1745, 0.8255, 0.694]], "relaxed_in": "r²SCAN", "starting_structure": "a guess, made by putting other elements into another crystal's structure, and relaxing or resizing it with learned potentials"}, "ground_state": {"method": "r²SCAN", "program": "dft", "energy_above_hull_meV_per_atom": 0, "magnetic_order": "ferromagnetic", "kind_of_order_is_decided_in_this_method": false}, "notes_on_the_results": {"notes": ["Every transition is moved up by 2.37 eV, which makes the least direct gap 3.01 eV, as in HSE06. The band gap in HSE06 is 2.72 eV, and without a phonon or the flip of a spin nothing is absorbed between the two.", "The transition across r²SCAN's least direct gap, at M, is forbidden or nearly so: its Kane energy 2|p|²/m is under 0.01 eV. The first transition at that point whose mean Kane energy is 1 eV or more lies 3.01 eV higher. But absorption is strong just above that gap, so the transition across the least direct gap doesn't describe the edge.", "The polarisations' onsets lie close together: their spread, from where one reaches 1 per μm to where all do, is 0.02 eV.", "Up to 10 eV, the mean ε₂, smoothed by 0.1 eV, has 6 peaks, of which the lowest in energy and the most prominent are 1.4 at 3.1 eV, 2.0 at 3.7 eV, 2.9 at 6.4 eV and 4.4 at 9.2 eV.", "Sunlight (AM1.5G) offers 3.8 mA/cm² above the band gap of 2.72 eV, of which a film 500 nm thick on a mirror, with no reflection at its front, absorbs 1.6 by direct transitions. With only the radiative loss of a perfect absorber with that gap, a film's efficiency would be 3.5%. That is as uncertain as the absorption near the edge.", "The shift exceeds the gap that it corrects, so the strength of the absorption near the edge is uncertain. Where that absorption is strong, the index is uncertain too, even at long wavelengths. In a magnet one shift for all transitions is crude, and those within an ion's own shell, which colour many such crystals, are missing. Local fields, which are strong in a molecule or a molecular ion, would lower the index most along its bonds, and can halve the birefringence. If p, d or f levels of Sb form a band edge, spin–orbit coupling mixes them, which can brighten a weak or forbidden transition, though not one that parity forbids. r²SCAN misplaces the f levels of Eu, so the transitions from or to them are unreliable.", "The remaining notes are on the crystal's structure and ground state.", "Its Eu has a moment of about 6 μB, which marks it as trivalent, or nearly so. The real trivalent ion has no moment in its ground state, since its orbital moment, which is left out here, cancels its spin. r²SCAN also puts its one empty majority-spin 4f level at or just above the Fermi level, which closes any real gap or makes it far too narrow.", "The magnetic order is undecided, since the lowest states are too close to rank with confidence.", "The gap depends on the order: in r²SCAN and on the same k-points, another state, with opposed spins and no net moment, has a gap that is 0.07 eV wider."]}, "run_times": {"this_property": ["HSE06 single point with band energies (12 atoms, 36 k-points, bands at 3 k-points, spin-polarised): 56 s on 16 vCPUs (Intel Xeon).", "r²SCAN single point with independent-particle optics (12 atoms, 6×6×6 k-mesh, 116 bands, k·p interpolation between the k-points, spin-polarised): 2.1 min on 4 vCPUs (AMD EPYC).", "r²SCAN single point with independent-particle optics (12 atoms, 6×6×6 k-mesh, 1 k-point for the optics, 30 empty bands, spin-polarised): 86 s on 4 vCPUs (AMD EPYC).", "Together these used 29 vCPU-minutes."]}}